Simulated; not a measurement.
{"material": "amorphous SiO₂/largely crystalline HfO₂ with an oxide layer of Pm", "family": "dipole layers between amorphous silica and largely crystalline hafnia", "design": {"dopant": "Pm", "codopant": null, "share": 50}, "added_cations_1e14_per_cm2": {"Pm": 7.26}, "method": "Learned potentials made this structure. NEP89 quenched the two films, and PET-MAD relaxed them, and then, with every mass set to 25 u, melted the middle of the stack at 5000 K, held it at 3200 K for 4.5 ps, cooled it to 1400 K in 9 ps and then to 100 K, and relaxed it. r²SCAN in our DFT code at 500 eV (PAW, Γ point, dipole correction) then relaxed it for up to 12 steps, towards 0.12 eV/Å. Atoms tagged 0 stayed where the potentials put them, and those tagged 2 moved as one body. The undoped stacks' and crystalline oxides' values were calculated beforehand in our DFT code, with the same PAW files. A threshold shift is the vacuum step of a blank, which is the same stack with a layer of HfO₂, less this stack's. The learned potential is poor for open 4f shells, so it melted La in place of Pm, and only the DFT relaxation tells the two apart. There Pm is trivalent, with its 4f electrons held in the core, so their levels are left out of the gap.", "check_against_measurements": "This method missed its check: for six elements, differences between mean shifts were 0.32 V off, where 0.25 was allowed and predicting no change gives 0.44. That supports a large change's direction, and not its size. The other quantities are unchecked. No measured shift was compared for Pm.", "limits": "There is no silicon channel, gate metal or fixed charge, and the layer was put at the interface by hand. The potentials have no explicit long-range electrostatics. PET-MAD's energies favour large dipoles more than r²SCAN's do, so it probably exaggerates differences between layers. The slab's free faces can set its gap. The melt's height is fixed by an assumed volume for each oxide, which the added thickness mostly repeats.", "note": "This is one small glass. Its step scatters from glass to glass by 0.6 to 1.2 V, depending on the layer, so only the mean of many is a prediction. A state's shares are as our DFT code divides it among the atoms, and another division would give other shares.", "caution": "Some of these results are doubtful; see the notes after them.", "zero_of_the_shifts": "The blank only adds HfO₂ to HfO₂, which should shift nothing, yet its vacuum step lies 0.26 ± 0.05 V from that of the stack with no layer, for an unknown cause. So the zero of these shifts is unsure by about that much, and those from the blank were mostly more negative than the measured ones.", "threshold_shift_of_all_cells_V": {"mean": -0.532, "standard_error": 0.08, "cells": 127, "mean_from_the_stack_with_no_layer": -0.267}, "r2SCAN": {"vacuum_step_hafnia_less_silica_eV": -0.061, "slab_gap_eV": 3.58, "highest_filled_state_shares": {"Si": 0.01, "O": 0.92, "Hf": 0.03, "Pm": 0.04}, "lowest_empty_state_shares": {"Si": 0.09, "O": 0.47, "Hf": 0.0, "Pm": 0.44}, "threshold_shift_V": -1.539, "largest_force_left_eV_per_angstrom": 0.08, "dopants": {"Pm": {"effective_coordination_number": 4.81, "oxygen_bond_angstrom": 2.335, "share_of_its_oxygens_on_Si": 0.55, "share_of_its_oxygens_on_Hf": 0.45}}, "Si_O_Si_bridges": 41, "oxygens_on_one_Si": 14, "O_O_bonds": 0}, "structure_from_the_learned_potentials": {"cell_angstrom": [10.5, 10.5, 29.0], "elements": "Si Si Si Si O Si O O O O O O O O Si O Si O O O O Si Si O Si O Si Si O Si O Si O O Si O O Si Si O Si O O O Si O Si O O O O O O O O Si O O O Si O O O O O O Si O O O Si O O O O Hf Hf Hf O O Hf O Hf O Hf O O Hf O O Hf Hf O O Hf Hf O O Hf Hf O O O O Hf O O Hf O Hf O O Hf O O O O O O O Hf O O O O Hf Hf O O O O O Hf Hf O O O O O O O O Hf Hf Pm O Pm Pm O Pm O Pm Pm O Pm O Pm O O O O O O O", "tags": "10110101010010101001100110010000001010010001110011011111001011010101111012222222211112211112212111111122111221212121221211121121221112221212222211111111111111111111", "positions_angstrom": [[5.493, 1.13, 10.909], [0.029, 0.477, 6.06], [2.919, 0.989, 12.45], [2.113, 2.258, 9.793], [0.359, 4.674, 5.421], [8.262, 4.15, 11.295], [9.82, 3.483, 7.443], [7.637, 3.069, 12.334], [0.684, 6.24, 7.63], [8.109, 0.931, 14.002], [0.181, 1.954, 5.408], [3.672, 9.9, 7.712], [9.818, 7.569, 9.799], [10.15, 7.222, 5.432], [4.731, 3.68, 9.358], [7.643, 7.976, 5.51], [10.278, 6.27, 8.97], [6.54, 6.491, 7.308], [8.519, 3.264, 5.14], [6.879, 0.67, 11.611], [9.37, 9.0, 11.927], [5.299, 6.483, 8.32], [2.772, 0.63, 7.111], [2.407, 1.797, 13.724], [7.982, 1.489, 12.53], [7.267, 3.893, 7.362], [9.726, 9.904, 8.581], [0.758, 4.356, 11.122], [4.418, 3.445, 7.811], [9.18, 8.419, 5.936], [9.658, 9.838, 5.26], [4.358, 3.107, 6.241], [4.987, 6.878, 5.229], [2.139, 1.494, 8.339], [5.475, 2.431, 16.333], [1.559, 10.446, 6.268], [2.72, 9.861, 12.645], [0.732, 6.16, 6.0], [6.57, 6.749, 5.719], [5.34, 7.974, 9.031], [3.713, 6.039, 5.892], [9.44, 8.628, 7.555], [3.912, 6.239, 7.496], [3.275, 3.397, 9.997], [4.187, 9.248, 9.14], [3.262, 8.922, 15.027], [8.556, 4.02, 8.317], [9.779, 0.637, 7.504], [4.48, 1.358, 12.141], [9.383, 1.179, 11.677], [2.232, 6.563, 5.499], [9.784, 4.391, 11.786], [5.333, 5.236, 9.416], [2.202, 1.192, 10.998], [8.298, 3.431, 9.794], [9.482, 10.267, 10.948], [7.074, 5.351, 5.069], [8.817, 5.601, 8.64], [7.014, 2.767, 15.944], [9.993, 3.36, 5.832], [0.821, 5.66, 10.09], [5.022, 10.406, 9.933], [3.708, 4.437, 5.544], [0.278, 10.1, 9.847], [3.584, 1.677, 6.152], [1.831, 4.529, 12.256], [7.146, 3.866, 5.738], [0.768, 3.1, 10.064], [2.949, 8.593, 9.865], [8.437, 10.006, 9.635], [3.537, 8.612, 13.433], [5.812, 2.971, 5.507], [4.825, 8.391, 17.091], [0.708, 6.606, 23.878], [7.711, 6.606, 23.871], [4.21, 10.487, 22.4], [5.96, 2.652, 23.501], [7.71, 10.489, 22.402], [5.96, 4.122, 22.108], [9.462, 6.651, 21.915], [9.459, 2.651, 23.508], [0.642, 2.836, 19.798], [4.166, 9.458, 18.657], [7.713, 0.273, 20.287], [0.724, 9.651, 18.553], [5.961, 6.65, 21.915], [9.461, 4.123, 22.117], [4.118, 4.162, 18.504], [2.495, 2.934, 18.17], [0.731, 5.504, 20.193], [7.827, 9.655, 18.502], [7.711, 5.237, 22.398], [7.706, 3.799, 23.928], [9.885, 5.748, 17.967], [0.71, 5.239, 22.404], [0.694, 4.065, 18.048], [4.104, 5.416, 20.253], [7.944, 9.762, 16.465], [3.06, 7.315, 16.324], [2.434, 1.698, 19.849], [2.735, 7.325, 12.895], [4.204, 2.806, 20.071], [2.457, 1.403, 21.918], [2.459, 9.375, 22.117], [9.292, 1.923, 19.818], [0.82, 0.277, 20.244], [4.278, 7.916, 19.899], [0.708, 10.489, 22.404], [5.962, 1.399, 21.918], [5.96, 6.592, 19.835], [2.456, 6.654, 21.92], [0.941, 3.341, 16.133], [4.21, 5.238, 22.399], [8.042, 6.381, 15.877], [4.212, 6.604, 23.874], [4.2, 3.425, 16.075], [9.459, 9.374, 22.112], [4.211, 3.797, 23.926], [4.187, 0.26, 20.314], [5.961, 9.372, 22.111], [5.932, 1.606, 19.807], [2.605, 0.312, 18.304], [7.306, 7.963, 19.36], [0.709, 1.357, 23.879], [9.422, 3.048, 17.908], [9.592, 6.778, 19.72], [2.46, 2.651, 23.504], [9.421, 0.487, 18.414], [7.708, 9.048, 23.928], [0.707, 9.049, 23.929], [9.565, 8.384, 18.266], [5.678, 5.479, 18.196], [2.392, 6.821, 19.77], [2.459, 7.902, 23.505], [4.211, 9.046, 23.928], [0.71, 3.799, 23.931], [0.738, 8.034, 20.031], [7.71, 1.356, 23.877], [1.318, 6.592, 15.614], [4.209, 1.355, 23.873], [2.46, 4.124, 22.115], [9.459, 1.402, 21.921], [5.96, 7.9, 23.501], [9.459, 7.9, 23.501], [2.445, 4.679, 14.477], [0.592, 10.316, 16.537], [7.653, 7.715, 10.751], [7.682, 4.685, 17.299], [7.568, 5.61, 11.317], [2.44, 1.357, 16.048], [7.536, 2.806, 19.827], [9.174, 1.339, 16.069], [9.747, 7.578, 16.016], [5.13, 8.716, 13.201], [5.905, 9.426, 15.305], [4.015, 6.043, 15.311], [1.363, 8.012, 11.253], [7.798, 5.621, 20.225], [2.577, 5.599, 18.069], [5.664, 2.523, 10.037], [5.536, 2.64, 17.99], [4.933, 0.96, 15.878], [5.95, 0.013, 18.412], [2.345, 8.293, 18.152]]}, "structure_after_r2SCAN": {"cell_angstrom": [10.5, 10.5, 29.0], "elements": "Si Si Si Si O Si O O O O O O O O Si O Si O O O O Si Si O Si O Si Si O Si O Si O O Si O O Si Si O Si O O O Si O Si O O O O O O O O Si O O O Si O O O O O O Si O O O Si O O O O Hf Hf Hf O O Hf O Hf O Hf O O Hf O O Hf Hf O O Hf Hf O O Hf Hf O O O O Hf O O Hf O Hf O O Hf O O O O O O O Hf O O O O Hf Hf O O O O O Hf Hf O O O O O O O O Hf Hf Pm O Pm Pm O Pm O Pm Pm O Pm O Pm O O O O O O O", "tags": "10110101010010101001100110010000001010010001110011011111001011010101111012222222211112211112212111111122111221212121221211121121221112221212222211111111111111111111", "positions_angstrom": [[5.447, 1.128, 10.891], [0.029, 0.477, 6.06], [2.872, 0.968, 12.396], [2.078, 2.307, 9.765], [0.359, 4.674, 5.421], [8.245, 4.188, 11.282], [9.82, 3.483, 7.443], [7.611, 3.1, 12.308], [0.684, 6.24, 7.63], [8.1, 0.89, 13.904], [0.181, 1.954, 5.408], [3.672, 9.9, 7.712], [9.815, 7.588, 9.774], [10.15, 7.222, 5.432], [4.706, 3.698, 9.359], [7.643, 7.976, 5.51], [10.278, 6.27, 8.978], [6.54, 6.491, 7.308], [8.519, 3.264, 5.14], [6.858, 0.703, 11.548], [9.326, 8.998, 11.892], [5.299, 6.483, 8.32], [2.772, 0.63, 7.111], [2.331, 1.718, 13.685], [7.955, 1.519, 12.47], [7.267, 3.893, 7.362], [9.726, 9.904, 8.581], [0.746, 4.36, 11.114], [4.418, 3.445, 7.811], [9.18, 8.419, 5.936], [9.658, 9.838, 5.26], [4.358, 3.107, 6.241], [4.987, 6.878, 5.229], [2.139, 1.494, 8.339], [5.373, 2.319, 16.13], [1.559, 10.446, 6.268], [2.689, 9.825, 12.475], [0.732, 6.16, 6.0], [6.57, 6.749, 5.719], [5.35, 7.982, 9.018], [3.713, 6.039, 5.892], [9.44, 8.628, 7.555], [3.912, 6.239, 7.496], [3.233, 3.451, 9.961], [4.17, 9.227, 9.133], [3.228, 8.842, 14.838], [8.556, 4.02, 8.317], [9.779, 0.637, 7.504], [4.438, 1.343, 12.128], [9.359, 1.207, 11.614], [2.232, 6.563, 5.499], [9.77, 4.407, 11.766], [5.328, 5.238, 9.405], [2.154, 1.246, 10.964], [8.276, 3.441, 9.789], [9.448, 10.278, 10.932], [7.074, 5.351, 5.069], [8.817, 5.601, 8.64], [6.931, 2.622, 15.811], [9.993, 3.36, 5.832], [0.823, 5.71, 10.127], [4.966, 10.395, 9.938], [3.708, 4.437, 5.544], [0.264, 10.097, 9.855], [3.584, 1.677, 6.152], [1.831, 4.408, 12.235], [7.146, 3.866, 5.738], [0.727, 3.155, 9.986], [2.914, 8.532, 9.776], [8.42, 10.007, 9.608], [3.535, 8.576, 13.247], [5.812, 2.971, 5.507], [4.778, 8.273, 16.886], [0.642, 6.52, 23.663], [7.646, 6.52, 23.656], [4.146, 10.401, 22.185], [5.895, 2.566, 23.286], [7.645, 10.403, 22.187], [5.895, 4.036, 21.893], [9.397, 6.564, 21.7], [9.394, 2.565, 23.292], [0.572, 2.723, 19.583], [4.095, 9.347, 18.439], [7.645, 0.17, 20.071], [0.655, 9.555, 18.316], [5.896, 6.564, 21.7], [9.396, 4.036, 21.902], [4.052, 4.081, 18.338], [2.451, 2.816, 17.98], [0.666, 5.414, 19.991], [7.743, 9.516, 18.294], [7.646, 5.151, 22.183], [7.641, 3.713, 23.713], [9.794, 5.583, 17.793], [0.645, 5.153, 22.188], [0.647, 3.935, 17.848], [4.042, 5.325, 20.044], [7.834, 9.604, 16.25], [2.975, 7.221, 16.092], [2.388, 1.584, 19.642], [2.734, 7.309, 12.674], [4.146, 2.711, 19.899], [2.392, 1.316, 21.703], [2.394, 9.289, 21.902], [9.238, 1.777, 19.598], [0.742, 0.177, 20.012], [4.223, 7.806, 19.666], [0.643, 10.403, 22.188], [5.897, 1.313, 21.703], [5.909, 6.476, 19.621], [2.391, 6.567, 21.705], [0.993, 3.298, 15.935], [4.145, 5.152, 22.184], [8.006, 5.95, 15.692], [4.147, 6.518, 23.658], [4.096, 3.29, 15.814], [9.394, 9.288, 21.897], [4.146, 3.711, 23.711], [4.119, 0.156, 20.092], [5.896, 9.285, 21.896], [5.863, 1.498, 19.587], [2.547, 0.204, 18.087], [7.28, 7.84, 19.194], [0.644, 1.27, 23.663], [9.406, 2.856, 17.626], [9.51, 6.671, 19.528], [2.395, 2.565, 23.288], [9.333, 0.318, 18.21], [7.644, 8.962, 23.713], [0.642, 8.963, 23.714], [9.502, 8.244, 18.026], [5.67, 5.308, 18.016], [2.317, 6.731, 19.564], [2.394, 7.815, 23.29], [4.146, 8.96, 23.712], [0.645, 3.713, 23.716], [0.66, 7.943, 19.808], [7.645, 1.27, 23.662], [1.236, 6.459, 15.393], [4.144, 1.269, 23.657], [2.395, 4.038, 21.899], [9.394, 1.316, 21.706], [5.895, 7.814, 23.286], [9.394, 7.814, 23.286], [2.406, 4.503, 14.42], [0.544, 10.354, 16.337], [7.706, 7.732, 10.742], [7.63, 4.402, 17.201], [7.572, 5.653, 11.274], [2.378, 1.332, 15.946], [7.489, 2.686, 19.512], [9.106, 1.116, 15.938], [9.646, 7.187, 15.973], [5.134, 8.718, 13.071], [5.775, 9.384, 15.196], [3.94, 5.942, 15.14], [1.344, 8.065, 11.166], [7.737, 5.495, 20.017], [2.497, 5.485, 17.879], [5.611, 2.52, 10.025], [5.39, 2.516, 17.786], [4.802, 0.846, 15.701], [5.884, -0.105, 18.201], [2.275, 8.187, 17.934]]}, "notes_on_the_results": {"known_limit": "Where our DFT code holds a lanthanide's 4f shell in the core, it uses pslibrary's PAW files with an added f projector. That projector was set by agreement with VASP, so a repeat in VASP isn't wholly independent. "}, "run_times": ["melt and quench of 2 cells with the learned potential PET-MAD, 64 runs (164 atoms): 2,072 to 5,028 s each on 4 vCPUs (AMD EPYC, Intel Xeon).", "r²SCAN relaxation in our DFT code, 128 runs (164 atoms): 156 to 1,005 s each on 16 vCPUs (AMD EPYC, Intel Xeon).", "HSE06 single point in our DFT code, 4 runs (164 atoms): 430 to 716 s each on 16 vCPUs (AMD EPYC, Intel Xeon)."]}